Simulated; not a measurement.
{"formula": "CsK(BF4)2", "space_group": "R-3m", "property": "electric field gradients and quadrupole couplings", "method": {"name": "r²SCAN", "program": "dft", "known_error": "In our tests on 74 crystals, 83 quadrupole couplings of various elements lay typically 10% from the measured ones, and within 25% four times in five, though small ones can be far off."}, "notes": ["The gradients are for atoms at rest. Vzz is the tensor's principal value of largest size. A coupling is the size of eQVzz/h, for the isotope's tabulated quadrupole moment Q (Stone, IAEA, INDC(NDS)-0833, 2021). A site's number counts its element's sites in the structure's order.", "The remaining notes are on the crystal's structure and ground state.", "The gap of a halide in r²SCAN is typically 25 to 35% too narrow, by our tests."], "values": {"sites": {"Cs": {"Vzz_1e21_V_per_m2": 2.4, "asymmetry": 0.0, "isotope": "133Cs", "quadrupole_coupling_size_MHz": 0.199, "highest_NQR_line_MHz": 0.043}, "K": {"Vzz_1e21_V_per_m2": -1.6, "asymmetry": 0.0, "isotope": "39K", "quadrupole_coupling_size_MHz": 2.33, "highest_NQR_line_MHz": 1.17}, "B": {"Vzz_1e21_V_per_m2": -0.077, "asymmetry": 0.0, "Vzz_axis": "along c (towards a neighbouring F)", "isotope": "11B", "quadrupole_coupling_size_MHz": 0.075, "highest_NQR_line_MHz": 0.038}, "F1": {"Vzz_1e21_V_per_m2": 14.3, "asymmetry": 0.0}, "F2": {"Vzz_1e21_V_per_m2": 14.0, "asymmetry": 0.01}}}, "structure": {"cell": {"a": 5.577, "c": 20.766}, "sites": [["Cs", "3a", 0, 0, 0], ["K", "3b", 0, 0, 0.5], ["B", "6c", 0, 0, 0.2335], ["F", "6c", 0, 0, 0.1661], ["F", "18h", 0.1367, 0.8633, 0.2565]], "relaxed_in": "r²SCAN", "starting_structure": "a calculated one, made by putting other elements into a structure from the Materials Project or the Crystallography Open Database and relaxing it with the learned potential PET-OMat"}, "ground_state": {"method": "r²SCAN", "program": "dft", "energy_above_hull_meV_per_atom": 1, "magnetic_order": "none"}, "notes_on_the_results": {"notes": ["By Löwdin's projections, B's p orbital along the axis of Vzz holds 0.52 electrons, and the two across it 0.52 each on average. These counts move charge from anions to cations, so they compare only between sites with like neighbours, and to about 0.03 electron. In our tests an imbalance of under 0.2 electron followed the gradient poorly."]}, "run_times": {"this_property": ["r²SCAN single point with electric field gradients (12 atoms, 245 k-points): 12 s on 4 vCPUs (Intel Xeon).", "r²SCAN single point (12 atoms, 245 k-points): 14 s on 4 vCPUs (Intel Xeon).", "Together these used 1.7 vCPU-minutes."]}}